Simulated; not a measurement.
{"formula": "CaC2", "space_group": "I4/mmm", "property": "relaxed structure and ground state", "method": {"name": "LDA", "program": "dft", "in_general": "The crystal is relaxed with density functional theory in a plane-wave PAW code, using LDA, the local density approximation, with spin. DFT starts from a learned potential's guess (PET-MAD or PET-OMat) where that lies near the starting structure, and from the starting structure too where the guess goes far. A few collinear magnetic orders are tried wherever a moment survives, and the relaxation keeps the starting symmetry unless such an order lowers it. All this is at 0 K, for perfectly ordered crystals, without zero-point energy, spin–orbit coupling, a Hubbard U or long-range dispersion forces.", "caveats": ["Its PAW files were made for PBE, and in tests two programs' LDA formation energies typically differed by 0.01 eV per atom, and by 0.02 in oxides."]}, "values": {"volume_Å3_per_atom": 14.78, "density_g_per_cm3": 2.4, "formation_energy_eV_per_atom": 0.08, "band_gap_eV": 0.87, "least_direct_gap_eV": 2.04, "magnetic_order": "none"}, "structure": {"cell": {"a": 3.758, "c": 6.277}, "sites": [["Ca", "2a", 0, 0, 0], ["C", "4e", 0, 0, 0.4003]], "relaxed_in": "LDA", "starting_structure": "a calculated one from the Materials Project", "before_relaxation": {"space_group": "I4/mmm", "cell": {"a": 3.869, "c": 6.404}, "sites": [["Ca", "2a", 0, 0, 0], ["C", "4e", 0, 0, 0.4021]]}}, "notes_on_the_results": {"notes": ["Relaxed CaC₂: space group I4/mmm, 3 atoms in the primitive cell, 14.78 Å³ per atom, 2.40 g/cm³", "Neighbours: Ca has 10 C (2 at 2.51 and 8 at 2.73 Å). C has 1 C at 1.25 Å and 5 Ca (1 at 2.51 and 4 at 2.73 Å). The shortest Ca–Ca distance is 3.76 Å.", "Formation energy: 0.080 eV per atom, from fcc Ca (space group Fm-3m) and graphite (space group P6_3/mmc).", "Magnetism: no moments survive from a start with parallel spins.", "Band gap (LDA): 0.87 eV, indirect, from a point near k = (0, 0, 0.78) to the zone-boundary point k = (0.5, 0.5, 0). The least direct gap is 2.04 eV, at the zone-boundary point k = (0.5, 0.5, 0). Here k is in the reciprocal axes of the conventional cell."]}, "run_times": {"this_calculation": ["LDA single point, 2 runs (3 atoms): 3 s (200 k-points, spin-polarised) and 3 s (800 k-points) on 4 vCPUs (Intel Xeon).", "LDA relaxation (3 atoms, 200 k-points, 6 steps): 4 s on 4 vCPUs (Intel Xeon).", "LDA single point with band energies, 2 runs (3 atoms, 8×8×8 k-mesh): 3 s (bands at 10 k-points) and 4 s (bands at 220 k-points) on 4 vCPUs (Intel Xeon).", "Together these used 68 vCPU-seconds."]}}